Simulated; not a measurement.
{"formula": "Bi4GeTe7", "space_group": "P-3m1", "property": "relaxed structure and ground state", "method": {"name": "MS2", "program": "VASP 6.6.1", "in_general": "The crystal is relaxed with density functional theory in VASP, a plane-wave PAW code, using MS2, a meta-GGA functional, with spin. DFT starts from a learned potential's guess (PET-MAD or PET-OMat) where that lies near the starting structure, and from the starting structure too where the guess goes far. A few collinear magnetic orders are tried wherever a moment survives, and the relaxation keeps the starting symmetry unless such an order lowers it. All this is at 0 K, for perfectly ordered crystals, without zero-point energy, spin–orbit coupling, a Hubbard U or long-range dispersion forces. VASP gives the energies, forces and stresses, and our own optimiser moves the atoms and the cell, with the stress corrected for the finite cutoff. In our tests, runs on one structure settled in states up to 0.17 eV per atom apart, and volumes were up to 8% too small.", "caveats": ["Spin–orbit coupling, which is left out, may narrow or close this gap. In our tests on 266 insulators with bismuth, pooled over methods from PBE and r²SCAN to hybrids and G₀W₀, it took 0.45 eV off the gap in the median, and up to 1.7.", "The real crystal has Ge and Bi partly mixed. This is an ordered model of it."]}, "values": {"volume_Å3_per_atom": 32.54, "density_g_per_cm3": 7.66, "formation_energy_eV_per_atom": -0.183, "band_gap_eV": 0.5, "least_direct_gap_eV": 0.5, "magnetic_order": "none"}, "structure": {"cell": {"a": 4.334, "c": 24.003}, "sites": [["Bi", "2d", "1/3", "2/3", 0.1531], ["Bi", "2d", "1/3", "2/3", 0.4152], ["Ge", "1a", 0, 0, 0], ["Te", "1b", 0, 0, 0.5], ["Te", "2c", 0, 0, 0.2256], ["Te", "2d", "1/3", "2/3", 0.6573], ["Te", "2d", "1/3", "2/3", 0.9326]], "relaxed_in": "MS2", "starting_structure": "a calculated one from the Materials Project", "before_relaxation": {"space_group": "P-3m1", "cell": {"a": 4.383, "c": 24.914}, "sites": [["Bi", "2d", "1/3", "2/3", 0.1505], ["Bi", "2d", "1/3", "2/3", 0.4173], ["Ge", "1a", 0, 0, 0], ["Te", "1b", 0, 0, 0.5], ["Te", "2c", 0, 0, 0.2199], ["Te", "2d", "1/3", "2/3", 0.652], ["Te", "2d", "1/3", "2/3", 0.9335]]}}, "notes_on_the_results": {"notes": ["Relaxed Bi₄GeTe₇: space group P-3m1, 12 atoms in the primitive cell, 32.54 Å³ per atom, 7.66 g/cm³", "Neighbours: Bi1 and Bi2 have 6 Te at 3.05 to 3.24 Å [BiTe₆ octahedron, angles 84 to 93°]. Ge has 6 Te at 2.98 Å [GeTe₆ octahedron, angles 87 to 93°]. Te1 has 6 Bi at 3.23 Å. Te2 and Te3 have 3 Bi at 3.05 Å. Te4 has 3 Ge at 2.98 Å and 3 Bi at 3.24 Å.", "The strongest bonds, judged by their lengths, form layers, and the shortest contact between those is Te–Te at 3.76 Å.", "Formation energy: −0.183 eV per atom, from rhombohedral Bi (space group R-3m), Ge (space group Fd-3m) and trigonal Te (space group P3_121).", "Magnetism: no moments survive from a start with parallel spins.", "Band gap (MS2): 0.50 eV, direct, at A. Spin–orbit coupling, which is left out, may narrow or close this gap. In our tests on 266 insulators with bismuth, pooled over methods from PBE and r²SCAN to hybrids and G₀W₀, it took 0.45 eV off the gap in the median, and up to 1.7."]}, "run_times": {"this_calculation": ["VASP, MS2 single point (12 atoms, 25 k-points, spin-polarised, light settings): 6.6 min on 4 vCPUs (AMD EPYC).", "The learned potential PET-OMat, finite-difference Hessian to precondition DFT's relaxation, 2 runs (12 atoms): 7 to 8 s each on 4 vCPUs.", "VASP, MS2 relaxation, 2 runs (12 atoms): 16 min (27 k-points, 7 steps) and 28 min (98 k-points, 4 steps) on 16 vCPUs.", "VASP, MS2 single point with band energies (12 atoms, 98 k-points, bands at 41 k-points): 22 min on 16 vCPUs (AMD EPYC).", "Together these used 18 vCPU-hours."]}}